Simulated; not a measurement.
{"formula": "Mo5Al22", "space_group": "Fdd2", "property": "relaxed structure and formation energy", "method": {"name": "r²SCAN", "program": "dft", "known_error": "On alloys and other crystals with few anions or none in our tests, it missed measured formation enthalpies by 0.05 eV per atom and volumes by 1.5% on average."}, "notes": ["A learned potential took the relaxation's first steps, and DFT finished it. No distortion of lower symmetry was looked for, except any that an order of spins or orbitals brings, so the crystal may be unstable against one.", "The hull is built from a list of measured and predicted phases of these elements, in the same method. Most of those were relaxed by a learned potential and then loosely by DFT, which in a few left the potential's cell as it was.", "In our tests the cohesive energies of 22 transition metals missed by 0.4 eV per atom on average, and a compound carries its elements' errors in proportion.", "The states at the Fermi level are averaged over about 0.1 eV.", "A label such as Mo1 counts that element's sites, in the structure's order.", "The formation energy is relative to bcc Mo and fcc Al.", "Our list of phases has no other structure of this formula, so none was compared."], "structure": {"cell": {"a": 9.146, "b": 73.176, "c": 4.901}, "sites": [["Mo", "8a", 0, 0, 0], ["Mo", "16b", 0.0327, 0.141, 0.7692], ["Mo", "16b", 0.1082, 0.3048, 0.7514], ["Al", "16b", 0.0032, 0.3415, 0.7565], ["Al", "16b", 0.0157, 0.1041, 0.8211], ["Al", "16b", 0.0221, 0.2411, 0.5784], ["Al", "16b", 0.0292, 0.4162, 0.8404], ["Al", "16b", 0.04, 0.0188, 0.4983], ["Al", "16b", 0.0409, 0.1221, 0.2988], ["Al", "16b", 0.0688, 0.3242, 0.2455], ["Al", "16b", 0.0727, 0.2222, 0.0924], ["Al", "16b", 0.0849, 0.4354, 0.328], ["Al", "16b", 0.1022, 0.0367, 0.0005], ["Al", "16b", 0.1203, 0.203, 0.5793]], "relaxed_in": "r²SCAN", "before_relaxation": {"source": "a calculated one from the Materials Project", "space_group": "Fdd2", "cell": {"a": 9.14, "b": 73.13, "c": 4.897}, "sites": [["Mo", "8a", 0, 0, 0], ["Mo", "16b", 0.0344, 0.141, 0.769], ["Mo", "16b", 0.1069, 0.3048, 0.7515], ["Al", "16b", 0.0017, 0.3415, 0.7565], ["Al", "16b", 0.0171, 0.104, 0.8214], ["Al", "16b", 0.0224, 0.2412, 0.5788], ["Al", "16b", 0.0275, 0.4162, 0.8396], ["Al", "16b", 0.0405, 0.0188, 0.4984], ["Al", "16b", 0.0426, 0.1221, 0.2989], ["Al", "16b", 0.0672, 0.3242, 0.2452], ["Al", "16b", 0.0735, 0.2222, 0.0927], ["Al", "16b", 0.0835, 0.4354, 0.328], ["Al", "16b", 0.1036, 0.0367, 0.0004], ["Al", "16b", 0.1217, 0.203, 0.579]]}}, "values": {"formation_energy_eV_per_atom": -0.279, "energy_above_hull_meV_per_atom": 7, "cohesive_energy_eV_per_atom": 4.25, "band_gap_eV": 0.0, "states_at_fermi_level_per_eV_per_atom": 0.14, "unenhanced_sommerfeld_coefficient_mJ_per_K2_per_mol_of_atoms": 0.33, "density_g_per_cm3": 4.35, "volume_Å3_per_atom": 15.18, "magnetic_order": "none", "dimensions_of_bonding": 3, "is_polar": true, "nearest_neighbours_Å": {"Mo–Al": 2.62, "Al–Al": 2.63}, "neighbours": {"Mo1 and Mo3": "12 Al at 2.68 to 2.88 Å [anticuboctahedron]", "Mo2": "11 Al at 2.62 to 2.94 Å", "Al1, Al5, Al7 and Al10": "9 Al at 2.65 to 3.10 Å and 3 Mo at 2.72 to 2.88 Å [anticuboctahedron]", "Al2": "3 Mo (1 at 2.62, 1 at 2.65 and 1 at 2.72 Å) and 9 Al at 2.70 to 3.03 Å", "Al3, Al4, Al8, Al9 and Al11": "10 Al at 2.65 to 3.03 Å and 2 Mo at 2.67 to 2.75 Å [anticuboctahedron]", "Al6": "8 Al at 2.63 to 3.10 Å and 4 Mo (1 at 2.69, 2 at 2.77 and 1 at 2.94 Å)"}, "shortest_distances_of_other_pairs_Å": {"Mo–Mo": 3.49}, "lowest_mixture_of_other_formulas": [{"formula": "MoAl5", "space_group": "P6_322", "share_of_atoms": 0.778, "formation_energy_eV_per_atom": -0.266, "structure_is_from": "the Materials Project"}, {"formula": "MoAl3", "space_group": "C2/m", "share_of_atoms": 0.222, "formation_energy_eV_per_atom": -0.355, "structure_is_from": "the Materials Project"}], "energy_above_that_mixture_meV_per_atom": 7}, "notes_on_the_results": {"notes": ["The relaxed crystal is itself among the listed phases, one from the Materials Project, and the Materials Project or the COD lists a sample in its space group.", "No moments survive from a start with parallel spins."]}, "run_times": {"relaxation_and_ground_state": ["The learned potential PET-MAD, first guess at the structure, which DFT may not use (54 atoms): 12 s on 4 vCPUs (AMD EPYC).", "r²SCAN single point, 4 runs (54 atoms): from 33 s (105 k-points) to 2.6 min (120 k-points, spin-polarised, light settings) on 16 vCPUs, summing to 5.2 min.", "r²SCAN relaxation (54 atoms, 120 k-points, 5 steps): 2.9 min on 16 vCPUs (AMD EPYC).", "r²SCAN single point with band energies (54 atoms, 75 k-points, bands at 104 k-points): 2.5 min on 16 vCPUs (AMD EPYC).", "Together these used 2.9 vCPU-hours."]}}